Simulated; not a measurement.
{"formula": "GaAlAs2", "space_group": "R3m", "property": "point defect", "of": {"defect": "Si on Ga's site"}, "method": {"name": "r²SCAN supercell at one k-point, searched from several starting structures in PBEsol, corrected for its size, and set against HSE06's band edges", "program": "VASP 6.6.1, with our DFT code for the band edges and the permittivity, and pydefect 0.10.1 for the correction", "known_error": "Twenty donors' levels were 0.15 eV from measured ones on average, but the seven deeper than 0.1 eV were 0.4 off and the worst 1.4; formation energies were 0.5 eV off for Schottky and Frenkel pairs, nearly all in halides, and a like calculation of neutral oxygen vacancies was 0.8 eV off."}, "notes": ["Charges from +1 to −1 were calculated, in a supercell of 48 atoms whose images lie 10.6 Å apart. There, at one mean-value k-point, away from Γ, VASP relaxed nine defect structures with PBEsol, and then, with r²SCAN, the best at each charge that the defect held. A relaxation stops, often at its first step in the second functional, once it is predicted to gain under 4 meV more in the first or 8 meV in the second, and that gain is counted. One that runs out of steps may have up to 50 meV left. The size correction (after Kumagai and Oba) uses a static permittivity of 11.7 to 11.8 by axis.", "Only the nearest neighbours are listed, so longer bonds may be left out.", "The remaining notes are on the crystal's structure and ground state.", "The gap in r²SCAN is typically 20 to 30% too narrow, by our tests."], "values": {"host_band_gap_eV": 1.72, "stable_charges": [1, 0], "transition_levels": [{"charges": "+1/0", "above_valence_band_eV": 1.7, "below_conduction_band_eV": 0.01, "kind": "shallow donor"}], "formation_energy_with_fermi_level_at_valence_band_top_eV": {"+1": -0.51, "0": 1.2, "-1": 3.32}, "formation_energy_with_fermi_level_in_mid_gap_eV": 0.35, "growth_for_these_energies": {"favours_the_defect": "most", "chemical_potentials_from_elements_at_0_K_eV": {"Si": 0.0, "Ga": -0.66}, "in_equilibrium_with": ["solid AlAs from the Materials Project", "solid SiAs (structure by analogy)"]}}, "structure": {"cell": {"a": 4.012, "c": 19.652}, "sites": [["Ga", "3a", 0, 0, 0], ["Al", "3a", 0, 0, 0.4995], ["As", "3a", 0, 0, 0.125], ["As", "3a", 0, 0, 0.6247]], "relaxed_in": "r²SCAN", "starting_structure": "a calculated one from the Materials Project"}, "ground_state": {"method": "r²SCAN", "program": "our DFT code", "energy_above_hull_meV_per_atom": 3, "magnetic_order": "none"}, "notes_on_the_results": {"notes": ["Aligned by the mean electrostatic potential, HSE06's valence-band top lies 0.20 eV below r²SCAN's, and its conduction-band bottom 0.19 eV above r²SCAN's, whose gap is 1.32 eV with the supercell's settings. Unless it is said below, a deep level stays put while those edges move, so its depth changes by that edge's shift.", "The level (+1/0) is shallow: no deeper state of its electron was found by a search that began in PBEsol, and a hydrogen-like model with a calculated band mass of 0.11 free-electron masses binds it by roughly 0.011 eV. No negative state was found to be stable in the gap (though the crossing (+1/−1) lies only 0.20 eV inside the conduction band).", "At a charge of +1, it has 4 As at 2.40 Å, where Ga had 4 As at 2.46 Å.", "At a charge of −1 it or the atoms near it can rearrange, but the best such structure that was found misses being stable by 0.41 eV where it comes nearest: it has 3 As at 2.41 Å, where Ga had 4 As at 2.46 Å (of which 1 As is now 3.69 Å away), and lies 1.4 Å off the site.", "These energies put the crystal 3 meV per atom above its competing phases of other formulas, which is within the functional's error, so it is taken as level with them, which narrows the chemical potentials' range or fixes them.", "With the Fermi level less than 0.51 eV above the valence-band top its energy is below zero, so it would form until it had pushed the Fermi level back."]}, "run_times": {"this_property": ["Our DFT code, r²SCAN single point (4 atoms, 108 k-points): 4 s on 4 vCPUs (AMD EPYC).", "Our DFT code, HSE06 single point with band energies (4 atoms, 196 k-points, bands at 1 k-point): 27 s on 16 vCPUs (AMD EPYC).", "Our DFT code, r²SCAN single point with band energies (4 atoms, 196 k-points, bands at 4 k-points): 8 s on 4 vCPUs (AMD EPYC).", "Our DFT code, r²SCAN DFPT Γ-point phonons, permittivity and Born charges with their ground state (4 atoms, 256 k-points, 864-point k-mesh for the density and further k-points of its own for the field's response): 47 s on 4 vCPUs (AMD EPYC 9R45).", "pydefect, finite-size charge corrections, 8 runs: 2 to 3 s each on 4 vCPUs, summing to 21 s.", "Its runs, timed or not, include those on the perfect crystal, and any on an element, but not those behind its hull of competing phases."]}}